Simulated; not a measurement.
{"formula": "FeMo3S4", "space_group": "P-1", "property": "pair of antisites", "of": {"defect": "Fe and Mo on each other's sites", "charge": 0}, "method": {"name": "r²SCAN supercell, relaxed in a fixed cell", "program": "dft", "known_error": "It wasn't checked against measurement; in our tests larger cells changed it by up to 0.52 eV, and may change it by more where the two atoms aren't neighbours or leave their sites."}, "notes": ["Two nearby atoms of unlike elements, from among Fe and Mo, were exchanged in an antiferromagnetic supercell of 128 atoms that repeats every 13.1 Å, and all atoms were relaxed in the fixed cell.", "Only the neutral defect was calculated, though in a crystal with a gap a charged one may cost less.", "An element's sites are numbered in the order in which the structure lists them.", "The remaining notes are on the crystal's structure and ground state.", "r²SCAN's large moments can open a gap in a chalcogenide or pnictide of Fe, Co or Ni that is really a metal, as FeSe is, though a real gap may also be over twice as wide.", "r²SCAN can choose the wrong magnetic order, or give one to a crystal that really has none.", "r²SCAN puts the magnetic metals Cr, Fe and Co too low in energy beside many of their compounds, so this crystal's energy above the hull may be too high."], "caution": "Some of these results are doubtful; see the notes after them.", "structure": {"cell": {"a": 6.488, "b": 6.516, "c": 6.528, "alpha": 98.13, "beta": 91.67, "gamma": 95.41}, "sites": [["Fe", "2i", -0.0122, 0.1485, 0.4103], ["Mo", "2i", 0.2257, 0.4107, 0.0476], ["Mo", "2i", 0.4162, 0.5375, 0.728], ["Mo", "2i", 0.4558, 0.7765, 0.0988], ["S", "2i", 0.1394, 0.7224, 0.8886], ["S", "2i", 0.2043, 0.187, 0.7121], ["S", "2i", 0.2659, 0.6398, 0.3818], ["S", "2i", 0.361, 0.1401, 0.2261]], "relaxed_in": "r²SCAN", "starting_structure": "a measured one from the Crystallography Open Database"}, "values": {"energy_to_exchange_two_nearby_atoms_eV": 1.81}, "ground_state": {"method": "r²SCAN", "program": "dft", "energy_above_hull_meV_per_atom": 23, "magnetic_order": "antiferromagnetic"}, "notes_on_the_results": {"notes": ["Those differ slightly, which adds to the error of any difference between the runs, and can by itself fail a check.", "The cheapest pair is Fe–Mo2 (3.64 Å), whose exchange takes 1.81 eV.", "The mean distance to the atoms that were nearest to each site goes from 2.43 to 2.49 Å with Mo on Fe's site (1 Fe and 4 S, which end at 2.39 to 2.62 Å) and from 2.58 to 2.54 Å with Fe on Mo2's site (4 Mo and 5 S, which end at 2.33 to 2.72 Å).", "The exchanged atoms' moments: Mo +1.3 μB, against −0.1 on its own site; Fe +2.4 μB, against +3.3 on its own site. Each is counted in a sphere whose size follows the atom's shortest bond, so part of a change can come from that. The crystal's gap in r²SCAN is 0.46 eV, and the swap leaves no level deep in it, and no free electrons or holes.", "A learned potential (PET-OMat) gave DFT its first guesses, and found no other low minimum by pushing the atoms around this pair, leaving aside any in which it goes back. Also relaxed: Fe–Mo3 (4.44 Å), 0.13 eV higher; Fe–Mo3 (4.31 Å), 0.17 eV higher; Fe–Mo1 (3.43 Å), 0.20 eV higher; Fe–Mo3 (4.70 Å), 0.22 eV higher; Fe–Mo3 (4.38 Å), 0.27 eV higher; Fe–Mo3 (4.43 Å), 0.30 eV higher; Fe–Mo2 (3.91 Å), 0.33 eV higher."]}, "run_times": {"this_property": ["The learned potential PET-OMat, relaxations of a supercell with an antisite pair (128 atoms, 8 defect positions): 68 s on 16 vCPUs (AMD EPYC).", "r²SCAN relaxation in a fixed cell, 17 runs (128 atoms, 8 k-points, spin-polarised): from 5.4 min (5 steps) to 26 min (6 steps) on 16 vCPUs (Intel Xeon), summing to 2.8 h.", "r²SCAN single point, 30 runs (spin-polarised): from 22 s (32 atoms, 32 k-points) to 15 min (128 atoms, 8 k-points) on 16 vCPUs, summing to 3.2 h.", "r²SCAN single point (128 atoms, 8 k-points, spin-polarised): 1.8 h on 16 vCPUs (Intel Xeon).", "Together these used 126 vCPU-hours.", "Its runs, timed or not, include those on the perfect crystal."]}}